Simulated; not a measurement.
{"formula": "SrPdPt2Ga2", "space_group": "P-3m1", "property": "electric field gradients and quadrupole couplings", "method": {"name": "r²SCAN", "program": "our DFT code", "known_error": "These runs use's own PAW data, which differ from the ground state's."}, "notes": ["The gradients are for atoms at rest. Vzz is the tensor's principal value of largest size. A coupling is the size of eQVzz/h, for the isotope's tabulated quadrupole moment Q (Stone, IAEA, INDC(NDS)-0833, 2021).", "Spin–orbit coupling is left out, which can move the gradients at and beside Pt. In our tests it moved some heavy elements' by next to nothing, and Bi's in Bi₂Se₃ by over half.", "We haven't compared a gradient at Pt with measurement, so the known error doesn't cover it."], "caution": "Some of these results are doubtful; see the notes after them.", "values": {"sites": {"Sr": {"Vzz_1e21_V_per_m2": -4.91, "asymmetry": 0.0, "isotope": "87Sr", "quadrupole_coupling_size_MHz": 36.2, "highest_NQR_line_MHz": 6.03}, "Pd": {"Vzz_1e21_V_per_m2": 0.35, "asymmetry": 0.0, "isotope": "105Pd", "quadrupole_coupling_size_MHz": 5.6, "highest_NQR_line_MHz": 1.68}, "Pt": {"Vzz_1e21_V_per_m2": 14.7, "asymmetry": 0.0, "Vzz_axis": "along c (towards a neighbouring Ga)"}, "Ga": {"Vzz_1e21_V_per_m2": 8.74, "asymmetry": 0.0, "isotope": "69Ga", "quadrupole_coupling_size_MHz": 36.1, "highest_NQR_line_MHz": 18.1}}}, "structure": {"cell": {"a": 4.33, "c": 7.11}, "sites": [["Sr", "1a", 0, 0, 0], ["Pd", "1b", 0, 0, 0.5], ["Pt", "2d", "1/3", "2/3", 0.3056], ["Ga", "2d", "1/3", "2/3", 0.6726]], "relaxed_in": "r²SCAN", "starting_structure": "a calculated one from the Alexandria database"}, "ground_state": {"method": "r²SCAN", "program": "our DFT code", "energy_above_hull_meV_per_atom": 48, "magnetic_order": "none"}, "notes_on_the_results": {"notes": ["By Löwdin's projections in our DFT code, Pt's d orbitals hold 9.05 electrons, and dxy + dx²−y² − (dxz + dyz)/2 − dz² is −0.10, with z along the axis of Vzz. These counts move charge from anions to cations, so they compare only between sites with like neighbours, and to about 0.03 electron. A positive imbalance makes Vzz more positive, but uneven p orbitals, which aren't counted, often outweigh it.", "The gradient at Pd and Pt is what is left of large parts that cancel. In our repeats of gradients over 0.3 × 10²¹ V/m² that passed our other checks, our DFT code's and VASP's sizes differed by over a quarter at 3 of 36 sites of Pd.", "At Sr, Pd and Ga, a coarser mesh of k-points may change the gradient by up to a quarter, or by 0.04 × 10²¹ V/m² where it is small."]}, "run_times": {"this_property": ["Our DFT code, r²SCAN single point with electric field gradients (6 atoms, 3,600 k-points): 76 s on 4 vCPUs (Intel Xeon).", "Our DFT code, r²SCAN single point with electric field gradients on a coarser k-mesh as a check (6 atoms, 1,944 k-points): 24 s on 4 vCPUs (Intel Xeon).", "Our DFT code, r²SCAN single point (6 atoms, 972 k-points): 23 s on 4 vCPUs (AMD EPYC).", "Together these used 8.2 vCPU-minutes."]}}